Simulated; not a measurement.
{"property": "adsorption energy", "adsorbate": "EtSH", "adsorbate_name": "ethanethiol", "adsorbate_formula": "C2H6S", "surface": "dried amorphous SiO₂, with strained, exposed Si and 1.4 free OH per nm²", "series": ["Adsorption of H2S and the thiols, RSH, on dried amorphous SiO₂, with strained, exposed Si and 1.4 free OH per nm², changing the group R", "Adsorption of ethyl compounds, EtX, on dried amorphous SiO₂, with strained, exposed Si and 1.4 free OH per nm², changing the head group X", "Adsorption of EtSH on amorphous SiO₂, changing how the surface is ended"], "definition": "The energy of the slab with one adsorbate, less those of the relaxed clean slab and the free adsorbate, so that a negative one means binding. It has no zero-point, thermal or spin–orbit term.", "method": "Plane-wave PAW DFT, with a dipole correction and Gaussian smearing of 0.01 eV, extrapolated to none. r²SCAN+rVV10 relaxed the slabs at a cutoff of 570 eV with the Γ point. rev-vdW-DF2, RPBE-D3, HSE06-D3 and ωB97M-V are self-consistent single points on those structures, at 510 eV (570 for ωB97M-V). D3 is the dftd3 library's, with zero damping for RPBE and Becke–Johnson damping for HSE06. The free adsorbate is in a box, at Γ, relaxed from a conformer that the learned potential OrbMol chose. The DFT code's cutoffs are the middle of a smooth edge, and its single points have its search for lower electronic states. The slab's runs have no spin, and that with the adsorbate was tested for a magnetic state.", "slab": "The slab was cut from a glass that the learned potential PET-MAD-S 1.6 quenched from the melt, and that r²SCAN+rVV10 relaxed to zero stress. Its lower part is held, and the cut bonds there are capped with H or OH. That potential chose which silanols to condense, and annealed the top, and r²SCAN+rVV10 then chose among several forms. Its cell has 58 O, 29 Si and 8 H, and one adsorbate on one side, which is 0.69 per nm².", "search": "The learned potential PET-MAD with D3 proposed poses from 80 starts and 48 further moves, and a second search proposed other sites for a product. DFT took a few steps in 10 trials, and went on to relax 5. The search was for the whole molecule, and didn't look for its reactions, whose products may lie much lower. Starts were put in contact, so a barrier may lie between the gas and a structure here.", "known_errors": "Against 14 measured energies of small molecules on hydroxylated silica, r²SCAN+rVV10 failed our check. It missed them by 0.51 eV on average (95% of their mean), mostly binding too strongly, and changes between like cases by 0.30 eV (326%). The other methods' errors in the energies were 83% in rev-vdW-DF2, 78% in RPBE-D3, 101% in HSE06-D3 and 93% in ωB97M-V. All but one of those cases set a powder against the best site of a small patch of glass, which has deep hollows and strained Si. They leave out additions across a Si–O bond, by a rule made after the first results. On quartz, the one crystal, r²SCAN+rVV10's error was 5%. In 76 adsorptions of molecules on silicon and, less often, its oxide and nitride, mostly weak ones, the mean differences from our values corrected to CCSD(T) were 8% (0.05 eV) for r²SCAN+rVV10, 10% for rev-vdW-DF2, 12% for ωB97M-V, 15% for RPBE-D3 and 17% for HSE06-D3. In 70 random cases, two searches that were at least as thorough as this one differed by over 0.05 eV in five (by up to 1.2 eV, or about 50%), and in a sixth only one of them found a minimum with the molecule whole. So a lower structure is missed in a few per cent or more. In 25 cases, 1.3 to 2 times the area moved the energy by 0.02 eV on average (1%), and 0.19 at most. In 27 cases on nine crystalline faces, a slab half as thick again moved it by 0.01 eV on average (1%) and 0.08 at most, but on rutile TiO₂(110) the thickness moved it by up to 0.3 eV (12%). ", "notes": ["This is one patch of 1.5 nm² of one glass, whose sites differ from each other and from other patches'. It has strained small rings, and hollows about 5 Å deep. Its two silanols are a vicinal pair, with no hydrogen bond. One top Si is strongly flattened, and may be unusually reactive.", "The energies here count from a higher, metastable form."], "lower_product_from_another_start": {"about": "So in r²SCAN+rVV10 the whole adsorbate is at best metastable. The barrier to this wasn't calculated and may be high, and other products may lie lower.", "binding": "It is split into C2H5S (bonded to the surface's Si) and H (bonded to the surface's O). Within the adsorbate 1 S–H bond opened. Within the slab 1 Si–O bond opened."}, "in_r²SCAN+rVV10": {"geometry": {"about": "A bond here is a distance within 0.4 Å of the sum of two covalent radii, or 0.3 Å with H.", "binding": "Its S is bonded to 1 Si of the surface.", "bonds_to_the_surface": {"adsorbate S (which had bonds to 1 C and 1 H) to surface Si (which had bonds to 4 O)": {"ang": [2.35], "bond_index_ICOBI": [0.54]}}, "height_of_its_lowest_C_over_the_outermost_O_ang": 0.11, "angles_free_and_adsorbed_deg": {"at its bonded S": [[96.6], [98.6]]}, "largest_move_in_the_slab_but_for_H_ang": {"O": 0.31}, "shortest_distance_to_its_periodic_images_ang": 8.46}, "parts_of_the_energy_eV": {"straining_the_slab": 0.78, "straining_the_adsorbate": 0.03, "joining_the_two_in_those_shapes": -1.83}, "rVV10's_term_within_the_whole_eV": -0.28, "bader_charges_e": {"net_on_the_adsorbate's_atoms": 0.1, "at_its_closest_bonds_before_and_after": {"adsorbate S (which had bonds to 1 C and 1 H)": [0.0, -0.1], "surface Si (which had bonds to 4 O)": [3.31, 3.27]}}, "dipole_of_the_free_adsorbate_debye": 1.72, "shift_of_the_vacuum_level_on_adsorption_eV": -0.77, "other_relaxed_structures": [{"binding": "No atom of it is within bonding distance of the surface. It accepts 1 hydrogen bond.", "energy_from_the_same_zero_eV": -0.68}], "structure": {"about": "In Å, from the slab's nearest atom, with z along the outward normal.", "cell_ang": [[12.048, 0.0, 0.0], [-0.184, 12.041, 0.0], [0.0, 0.0, 31.0]], "adsorbate": ["C 3.42 0.43 1.43", "C 2.60 -0.66 2.08", "S 0.82 -0.29 2.18", "H 4.46 0.10 1.34", "H 3.05 0.66 0.43", "H 3.41 1.34 2.03", "H 2.63 -1.60 1.53", "H 2.92 -0.87 3.11", "H 0.90 1.01 2.52"], "nearest_atoms_of_the_slab": ["Si 0.00 0.00 0.00", "O -0.70 1.45 0.63", "O 0.97 1.00 -0.95", "O 0.98 -1.36 -0.42", "O 3.16 -0.66 -1.92", "H 2.38 3.87 1.44", "O 3.10 -3.02 -0.89", "O 5.66 -0.91 -1.11", "Si 2.13 -1.84 -1.48", "Si 4.04 -3.98 0.01", "O 4.75 1.42 -2.12", "O -1.51 -0.82 0.09", "O 5.29 -2.99 0.50", "O 2.90 -4.75 0.96", "Si 4.69 -0.21 -2.22", "Si 6.45 -2.11 -0.35", "O 2.76 4.75 1.46", "O 2.42 2.61 -2.50", "Si 1.07 1.73 -2.38", "O 7.68 -1.38 0.51", "Si 4.02 2.80 -2.61"]}}, "orbital_levels_from_the_vacuum_eV": {"about": "A thin slab's edges differ from a thick crystal's, and may be those of either face. An empty level within 1.2 eV of the vacuum is left out.", "r²SCAN+rVV10": {"clean_slab_over_the_whole_zone": {"highest_filled": -8.0, "lowest_empty": -2.19}, "free_adsorbate": {"highest_filled": -5.78}, "with_the_adsorbate_on_the_mesh": {"highest_filled": -6.96, "lowest_empty": -1.5, "shares_of_those_on_the_adsorbate": [0.01, 0.35]}}, "HSE06": {"clean_slab_over_the_whole_zone": {"highest_filled": -8.93, "lowest_empty": -2.01}, "free_adsorbate": {"highest_filled": -6.4}, "with_the_adsorbate_on_the_mesh": {"highest_filled": -7.85, "lowest_empty": -1.34, "shares_of_those_on_the_adsorbate": [0.01, 0.32]}}}, "runs_below": "They are those on the slab with its adsorbate, and any that ran out of memory. The references' had like inputs, and are left out with their warnings. The first steps were stopped after six on purpose, which the DFT code can call a failure.", "run_times": ["search for poses with the learned potential PET-MAD-S 1.6.0 and D3 (104 atoms): 1,636 s on 16 vCPUs (AMD EPYC).", "r²SCAN+rVV10 first steps from several poses in the DFT code, 3 runs (104 atoms): 195 to 366 s each on 8 vCPUs (AMD EPYC).", "r²SCAN+rVV10 relaxation, 5 runs (104 atoms): 70 to 153 s each on 8 vCPUs (AMD EPYC).", "relaxations with a learned potential, and not DFT (104 atoms): 41 s on one shared H100.", "r²SCAN+rVV10 single point, 4 runs (104 atoms): 139 to 164 s each on 8 vCPUs (AMD EPYC).", "rev-vdW-DF2 and RPBE single points, 2 runs (104 atoms): 45 to 53 s each on 8 vCPUs (AMD EPYC).", "HSE06 single point, 2 runs (104 atoms): 13 to 17 s each on one H200.", "ωB97M-V single point, 2 runs (104 atoms): 20 s each on one H200."]}